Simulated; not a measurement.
{"title": "On β-ZrF₄(-111), one Zr atom takes 1 Cl in exchange for the surface's halide", "sort": "ligand exchange", "process": "A model of a step in thermal atomic layer etching. Materials and reagents are varied systematically, so this pair needn't be a known or workable etch.", "surface": "β-ZrF₄(-111). The reacting atom is one of the top Zr atoms, chosen for its low coordination. It starts with 6 F as neighbours, of which 1 F is terminal.", "notation": "Each energy is that of its equation's right side less the left, so it's negative where energy is released. What isn't in square brackets is a gas.", "series": [{"series": "On fluorides and fluorinated surfaces, a metal atom takes 1 Cl in exchange for the surface's halide", "what_changes": "the surface", "here": "β-ZrF₄(-111)"}, {"series": "On surfaces of ZrF₄, a metal atom takes 1 Cl in exchange for the surface's halide", "what_changes": "the face or the site", "here": "β-ZrF₄(-111)"}, {"series": "On β-ZrF₄(-111), one Zr atom takes 1 of an anionic ligand in exchange for the surface's halide", "what_changes": "the ligand", "here": "Cl"}, {"series": "On β-ZrF₄(-111), one Zr atom takes one Cl after another", "what_changes": "their number", "here": 1}], "method": {"slab": "The slab was cut from the crystal, at r²SCAN+rVV10's lattice, as a stoichiometric and nonpolar one whose ending the learned potential PET-MAD chose. Both its sides were relaxed in r²SCAN+rVV10 before its lowest atoms were held. For this record DFT relaxed all but the 40 held atoms of the slab's 135 (Zr₂₇F₁₀₈), in a periodic cell of 12.59 by 15.35 Å at 112° (1.80 nm²) that is 30 Å high.", "dft": "Plane-wave PAW DFT in our DFT code, with a cutoff of 570 eV (around which the plane waves fade out), the Γ point alone, Gaussian smearing of 0.02 eV and a dipole correction. Each gas is one molecule in a box, at the same cutoff. Structures were converged on r²SCAN+rVV10's own forces, to 0.03 eV/Å unless a doubt says otherwise, by our optimiser, in which a learned potential only chooses the next point. Each energy is then a single point with a search for lower electronic states, magnetic ones included. The values in HSE06-D3(BJ), rev-vdW-DF2, RPBE and ωB97M-V are such single points on r²SCAN+rVV10's structures, and not those methods' own minima or saddles. RPBE has no dispersion term, so can put a state that dispersion binds, as it does a large adsorbed molecule, far too high.", "search": "Each changed surface was searched with the potential PET-MAD-S 1.6, learned from r²SCAN without spin, with D3(BJ) added, in 144 to 480 relaxations from random starts, short hot dynamics, ligands placed anew and hops of anions. Only forms in which every ligand is whole and bonded to the reacting atom, and no other metal atom has moved by over 1.6 Å, were counted. Those counts include a deeper search, from new starts and with more moves of anions, for the surface without its Zr atom and 4 F. The vacancy was also searched without the limit on moves, which gained 0.1 eV at most. Molecules' shapes and spins were searched with the learned potential OrbMol-v2. DFT relaxed the lowest one or few of each, and its own lowest is given. A lower form may exist.", "crystal": "The bulk crystal is ZrF₄ in the space group C2/c, relaxed in r²SCAN+rVV10, with a 3×3×4 mesh of k-points."}, "known_errors": ["This sort missed our check against the temperatures at which chlorosilanes and TiCl₄ begin to etch fluoride powders, which tests only an order. Over 17 cases, the energy of an atom's whole removal from one flat face in r²SCAN+rVV10 put 28 of 38 like pairs (74%) in the measured order, where the mark was 75% and chance gives 50%. Those cases rest on seven slabs, and no other ligand or sort of surface was tested.", "A search with twice the effort and another seed led DFT to a form of one of the changed surfaces over 0.1 eV lower in 11 of 46 repeated cases (by up to 1.33 eV). Those repeats were made without any deeper search. On halides, slabs with 1.5 to 2.1 times the atoms changed 12 cases' energies by 0.076 eV on average (2.1% of their mean size), and by at most 0.22. VASP, on the same structures and where it found the same total moments, changed 26 cases' energies by 0.035 eV on average (1.3% of their mean size), and by at most 0.18. A finer k-mesh changed 24 cases' energies by 0.007 eV on average (0.2% of their mean size), and by at most 0.08.", "With two or more ligands on the atom, one search alone can miss a far lower form. ", "Molecules and crystals passed our check of the changes between like cases, against measured or tabulated enthalpies, which include the vibrations that these energies lack. r²SCAN+rVV10's mean errors, with their shares of the enthalpies' mean size, were 0.17 eV (5%) for 19 sublimations of halides, 0.10 eV (9%) for 13 gaseous dimers and adducts, 0.31 eV (33%) for 9 gas reactions that each exchange two to four F for Cl (half of it from InF₃ alone) and 0.33 eV (35%) for 4 reactions that form gaseous acetylacetonates. In the first two groups its values mostly lie above the enthalpies. On r²SCAN+rVV10's structures the four shares were 4, 8, 50 and 52% in HSE06-D3(BJ); 11, 10, 39 and 46% in rev-vdW-DF2; 43, 42, 41 and 53% in RPBE; 4, 5, 35 and 24% in ωB97M-V.", "Energies are electronic ones, extrapolated to no smearing, with no zero-point, thermal or entropy terms and no spin–orbit coupling. They hold for this slab and coverage, and the slab's size wasn't varied for this case.", "These are differences between minima. No barrier was calculated, nor any decomposition of the ligands, and each gas is the one written molecule, though some would condense or form larger ones."], "values": [{"quantity": "energy to take up the last ligand from its acid", "definition": "[the starting surface] + HCl → [the surface with 1 Cl on its Zr atom and 1 F fewer] + HF", "eV": {"r²SCAN+rVV10": 0.27, "HSE06-D3(BJ)": 0.19, "rev-vdW-DF2": 0.29, "RPBE": 0.35, "ωB97M-V": 0.3}, "agreement": "The 4 methods with dispersion agree on the sign, and span 0.11 eV, or 41% of r²SCAN+rVV10's value. RPBE, without dispersion, has the same sign as r²SCAN+rVV10."}, {"quantity": "energy for the atom to leave with its ligands", "definition": "[the surface with 1 Cl on its Zr atom and 1 F fewer] → [the surface without its Zr atom and 4 F] + ZrF₃Cl", "eV": {"r²SCAN+rVV10": 2.67, "HSE06-D3(BJ)": 2.37, "rev-vdW-DF2": 1.96, "RPBE": 0.4, "ωB97M-V": 2.66}, "agreement": "The 4 methods with dispersion agree on the sign, and span 0.71 eV, or 27% of r²SCAN+rVV10's value. RPBE, without dispersion, has the same sign as r²SCAN+rVV10."}, {"quantity": "energy for the atom to leave as its plain halide", "definition": "[the starting surface] → [the surface without its Zr atom and 4 F] + ZrF₄", "eV": {"r²SCAN+rVV10": 2.75, "HSE06-D3(BJ)": 2.41, "rev-vdW-DF2": 2.02, "RPBE": 0.52, "ωB97M-V": 2.74}, "agreement": "The 4 methods with dispersion agree on the sign, and span 0.73 eV, or 27% of r²SCAN+rVV10's value. RPBE, without dispersion, has the same sign as r²SCAN+rVV10."}, {"quantity": "energy of the whole removal from this site", "definition": "[the starting surface] + HCl → [the surface without its Zr atom and 4 F] + ZrF₃Cl + HF", "eV": {"r²SCAN+rVV10": 2.94, "HSE06-D3(BJ)": 2.56, "rev-vdW-DF2": 2.25, "RPBE": 0.76, "ωB97M-V": 2.96}, "agreement": "The 4 methods with dispersion agree on the sign, and span 0.71 eV, or 24% of r²SCAN+rVV10's value. RPBE, without dispersion, has the same sign as r²SCAN+rVV10."}, {"quantity": "energy of the whole removal from the bulk crystal", "definition": "[one Zr atom's share of the bulk crystal] + HCl → ZrF₃Cl + HF", "eV": {"r²SCAN+rVV10": 2.79, "HSE06-D3(BJ)": 2.43, "rev-vdW-DF2": 2.12, "RPBE": 0.61, "ωB97M-V": 2.84}, "agreement": "The 4 methods with dispersion agree on the sign, and span 0.72 eV, or 26% of r²SCAN+rVV10's value. RPBE, without dispersion, has the same sign as r²SCAN+rVV10."}, {"quantity": "energy to take up the last ligand from another reagent", "definition": "[the starting surface] + SiCl₄ → [the surface with 1 Cl on its Zr atom and 1 F fewer] + SiFCl₃", "eV": {"r²SCAN+rVV10": -0.27, "HSE06-D3(BJ)": -0.24, "rev-vdW-DF2": -0.19, "RPBE": -0.11, "ωB97M-V": -0.23}, "agreement": "The 4 methods with dispersion agree on the sign, and span 0.08 eV, or 30% of r²SCAN+rVV10's value. RPBE, without dispersion, has the same sign as r²SCAN+rVV10."}, {"quantity": "energy of the whole removal from this site by that reagent", "definition": "[the starting surface] + SiCl₄ → [the surface without its Zr atom and 4 F] + ZrF₃Cl + SiFCl₃", "eV": {"r²SCAN+rVV10": 2.4, "HSE06-D3(BJ)": 2.13, "rev-vdW-DF2": 1.77, "RPBE": 0.3, "ωB97M-V": 2.44}, "agreement": "The 4 methods with dispersion agree on the sign, and span 0.67 eV, or 28% of r²SCAN+rVV10's value. RPBE, without dispersion, has the same sign as r²SCAN+rVV10."}], "states": {"about": "All of these are r²SCAN+rVV10's, unless a key names another method. An atom's number is its place in the cell, and a bonded neighbour is any atom within about 1.3 times the sum of the covalent radii. A slab's gap and edges are those of the whole thin slab at its k-points, surface states and underside included, so they aren't the material's own. Where a molecule has no bound empty level, its LUMO is a state of its box. The dipole is the whole cell's, and is positive where its positive end is on top. Numbers differ from state to state. Positions are those of the reacting atom, its ligands and their bonded neighbours, or of the atoms around a vacancy, with the vacuum along +z.", "each": [{"state": "the starting surface", "formula": "Zr₂₇F₁₀₈", "bonded_neighbours_Å": {"Zr17": "F112 1.88, F49 1.99, F70 2.06, F61 2.09, F73 2.10, F77 2.11"}, "bonds_that_tie_it_to_the_surface_Å": {"Zr17": [1.99, 2.06, 2.09, 2.1, 2.11]}, "bader_charges_e": {"Zr17": 2.89}, "gap_eV": {"r²SCAN+rVV10": 5.53, "HSE06-D3(BJ)": 7.02}, "band_edges_from_the_vacuum_eV": {"r²SCAN+rVV10": {"highest_filled": -10.1, "lowest_empty": -4.57}, "HSE06-D3(BJ)": {"highest_filled": -11.23, "lowest_empty": -4.21}}, "dipole_e_Å": 0.5, "positions_Å": "Zr17 1.14 2.70 14.74; F49 -0.49 1.56 14.67; F61 -0.09 4.36 14.44; F70 2.49 1.14 14.52; F73 2.74 4.02 14.41; F77 0.91 2.79 12.64; F112 1.22 2.90 16.60"}, {"state": "the surface with 1 Cl on its Zr atom and 1 F fewer", "formula": "Zr₂₇ClF₁₀₇", "other_starts_relaxed_by_dft_lie_higher_by_eV": [0.21, 0.29, 0.39], "bonded_neighbours_Å": {"Zr17": "F49 1.98, F70 2.06, F61 2.09, F73 2.09, F77 2.11, Cl135 2.33"}, "bonds_that_tie_it_to_the_surface_Å": {"Zr17": [1.98, 2.06, 2.09, 2.09, 2.11]}, "ligands'_bonds_to_metal_atoms_Å": ["Cl: Cl135–Zr17 2.33"], "rise_from_its_starting_place_Å": 0.01, "bader_charges_e": {"Zr17": 2.8, "Cl135": -0.58}, "gap_eV": {"r²SCAN+rVV10": 4.58, "HSE06-D3(BJ)": 5.62}, "band_edges_from_the_vacuum_eV": {"r²SCAN+rVV10": {"highest_filled": -9.14, "lowest_empty": -4.56}, "HSE06-D3(BJ)": {"highest_filled": -9.82, "lowest_empty": -4.19}}, "dipole_e_Å": 0.51, "positions_Å": "Zr17 1.15 2.70 14.75; F49 -0.48 1.57 14.67; F61 -0.09 4.36 14.43; F70 2.48 1.15 14.50; F73 2.73 4.02 14.39; F77 0.91 2.78 12.65; Cl135 1.27 2.94 17.06"}, {"state": "HCl", "formula": "HCl", "bonded_neighbours_Å": {"H1": "Cl2 1.28"}, "bader_charges_e": {"H1": 0.29, "Cl2": -0.29}}, {"state": "HF", "formula": "HF", "bonded_neighbours_Å": {"H1": "F2 0.92"}, "bader_charges_e": {"H1": 0.72, "F2": -0.72}}, {"state": "the surface without its Zr atom and 4 F", "formula": "Zr₂₆F₁₀₄", "other_starts_relaxed_by_dft_lie_higher_by_eV": [0.15, 0.15, 0.18, 0.33], "bonded_neighbours_Å": {"F58": "Zr11 1.89", "F73": "Zr9 2.07, Zr12 2.27", "F67": "Zr14 1.88", "F107": "Zr10 1.88", "Zr11": "F58 1.89, F71 2.02, F105 2.02, F70 2.05, F44 2.08, F59 2.09", "Zr10": "F107 1.88, F55 2.07, F75 2.08, F56 2.09, F57 2.11, F52 2.13, F110 2.28", "Zr5": "F113 1.87, F95 1.99, F102 2.05, F40 2.07, F38 2.07, F94 2.14", "Zr12": "8 F at 2.07 to 2.27"}, "gap_eV": {"r²SCAN+rVV10": 5.57, "HSE06-D3(BJ)": 7.06}, "dipole_e_Å": 0.59, "positions_Å": "Zr5 -2.68 0.66 13.76; Zr10 4.08 5.87 13.94; Zr11 -1.80 5.21 13.11; Zr12 3.36 3.15 10.77; F58 -1.34 3.99 14.48; F67 3.82 1.12 14.95; F73 1.38 3.25 11.87; F107 3.25 5.22 15.50"}, {"state": "ZrF₃Cl", "formula": "ZrClF₃", "bonded_neighbours_Å": {"Zr1": "F3 1.89, F2 1.89, F4 1.89, Cl5 2.35"}, "bader_charges_e": {"Zr1": 2.67, "F2": -0.68, "F3": -0.68, "F4": -0.68, "Cl5": -0.63}, "homo_lumo_gap_eV": {"r²SCAN+rVV10": 6.4, "HSE06-D3(BJ)": 7.4}, "positions_Å": "Zr1 8.05 7.89 7.86; F2 6.48 6.85 8.05; F3 9.53 6.72 7.70; F4 7.91 8.92 6.28; Cl5 8.32 9.29 9.72"}, {"state": "ZrF₄", "formula": "ZrF₄", "bonded_neighbours_Å": {"Zr1": "F5 1.90, F3 1.90, F2 1.90, F4 1.90"}, "bader_charges_e": {"Zr1": 2.75, "F5": -0.69}}, {"state": "SiCl₄", "formula": "SiCl₄", "bonded_neighbours_Å": {"Si1": "Cl3 2.02, Cl2 2.02, Cl5 2.02, Cl4 2.02"}, "bader_charges_e": {"Si1": 3.03, "Cl5": -0.76}}, {"state": "SiFCl₃", "formula": "SiCl₃F", "bonded_neighbours_Å": {"Si1": "F2 1.57, Cl3 2.01, Cl4 2.01, Cl5 2.01"}, "bader_charges_e": {"Si1": 3.14, "F2": -0.86, "Cl5": -0.76}}]}, "run_times": ["r²SCAN+rVV10 relaxation in our DFT code, with the learned potential PET-MAD choosing the steps, 15 runs (130 to 135 atoms): 48 to 155 s each on 16 vCPUs (AMD EPYC).", "r²SCAN+rVV10 single point in our DFT code, with a search for lower electronic states, 15 runs (130 to 135 atoms): 89 to 187 s each on 16 vCPUs (AMD EPYC, Intel Xeon).", "search for low forms with the learned potential PET-MAD and D3(BJ), 5 runs (130 to 135 atoms): 1,232 to 2,965 s each on 16 vCPUs (Intel Xeon).", "search for low forms with the learned potential PET-MAD and D3(BJ) (135 atoms): 2,997 s on 32 vCPUs (AMD EPYC).", "rev-vdW-DF2 single point in our DFT code, with a search for lower electronic states, 4 runs (130 to 135 atoms): 48 to 56 s each on 16 vCPUs (AMD EPYC).", "RPBE single point in our DFT code, with a search for lower electronic states, 4 runs (130 to 135 atoms): 39 to 67 s each on 16 vCPUs (AMD EPYC).", "HSE06-D3(BJ) single point in our DFT code, with a search for lower electronic states, 3 runs (130 to 135 atoms): 20 to 23 s each on one H200.", "ωB97M-V single point in our DFT code, with a search for lower electronic states (135 atoms): 58 s on one H100.", "HSE06-D3(BJ) single point in our DFT code, with a search for lower electronic states (135 atoms): 727 s on 16 vCPUs (Intel Xeon).", "ωB97M-V single point in our DFT code, with a search for lower electronic states (135 atoms): 4,753 s on 16 vCPUs (Intel Xeon).", "search for a molecule's low forms with the learned potential OrbMol-v2, 6 runs (2 to 5 atoms): 9 to 18 s each on 8 vCPUs (AMD EPYC, Intel Xeon).", "r²SCAN+rVV10 relaxation of a molecule in our DFT code, with the learned potential OrbMol-v2 choosing the steps, 6 runs (2 to 5 atoms): 12 to 17 s each on 16 vCPUs (AMD EPYC).", "r²SCAN+rVV10 single point of a molecule in our DFT code, with a search for lower electronic states, 6 runs (2 to 5 atoms): 31 to 48 s each on 8 vCPUs (AMD EPYC).", "rev-vdW-DF2 single point of a molecule in our DFT code, with a search for lower electronic states, 6 runs (2 to 5 atoms): 18 to 26 s each on 8 vCPUs (AMD EPYC).", "RPBE single point of a molecule in our DFT code, with a search for lower electronic states, 6 runs (2 to 5 atoms): 9 to 12 s each on 8 vCPUs (AMD EPYC).", "HSE06-D3(BJ) single point of a molecule in our DFT code, with a search for lower electronic states, 4 runs (2 to 5 atoms): 17 to 28 s each on 8 vCPUs (AMD EPYC).", "ωB97M-V single point of a molecule in our DFT code, with a search for lower electronic states, 4 runs (2 to 5 atoms): 60 to 99 s each on 8 vCPUs (AMD EPYC).", "ωB97M-V single point in our DFT code, with a search for lower electronic states, 2 runs (130 atoms): 57 to 63 s each on one H200.", "HSE06-D3(BJ) single point of a molecule in our DFT code, with a search for lower electronic states, 2 runs (5 atoms): 11 to 12 s each on one H200.", "ωB97M-V single point of a molecule in our DFT code, with a search for lower electronic states, 2 runs (5 atoms): 14 s each on one H200.", "r²SCAN+rVV10 single point of the bulk crystal in our DFT code, with a search for lower electronic states (30 atoms): 18 s on 16 vCPUs (AMD EPYC).", "rev-vdW-DF2 single point of the bulk crystal in our DFT code, with a search for lower electronic states (30 atoms): 11 s on 16 vCPUs (AMD EPYC).", "RPBE single point of the bulk crystal in our DFT code, with a search for lower electronic states (30 atoms): 10 s on 16 vCPUs (AMD EPYC).", "HSE06-D3(BJ) single point of the bulk crystal in our DFT code, with a search for lower electronic states (30 atoms): 23 s on one H200.", "ωB97M-V single point of the bulk crystal in our DFT code, with a search for lower electronic states (30 atoms): 36 s on one H200."]}